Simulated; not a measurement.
{"formula": "CsB3O5", "space_group": "P2_12_12_1", "property": "an insulator's quasiparticle gap, as photoemission measures it", "method": {"name": "a repeat of G₀W₀, starting from the crystal as relaxed in r²SCAN", "program": "VASP 6.6.1", "settings": {"start": "r²SCAN"}, "as_run": ["G₀W₀ was repeated only on a coarser k-mesh and with the smaller bases, with no estimate of the repeat's own error. The corrections for finer meshes and for the largest basis are our DFT code's in both results, and are unchecked."], "by_quantity": ["band gap, least direct gap: G₀W₀ from r²SCAN"], "the_first_calculation_in_general": "One step of many-body perturbation theory corrects a starting functional's band edges for screened exchange and correlation. Excitons, phonons and spin–orbit coupling, which usually lower absorption edges, are left out. Started from r²SCAN it averaged 0.1 eV above 24 simple solids' measured gaps, and started from HSE06 0.3, scattering by 0.2. From r²SCAN, shallow filled d levels left gaps too narrow, by 1.4 eV in CuCl and 0.5 in ZnO, probably partly because our basis is incomplete. Our DFT code calculates the quasiparticle levels. Our own scripts extrapolate them in plane waves and k-points, interpolate the corrections onto the crystal's denser bands, and for heavy atoms may estimate spin–orbit coupling from its effect in r²SCAN."}, "caution": "Some of these results are doubtful; see the notes after them.", "structure": {"cell": {"a": 6.047, "b": 8.48, "c": 9.599}, "sites": [["Cs", "4a", 0.0072, 0.2359, 0.1326], ["B", "4a", 0.0306, 0.9255, 0.8038], ["B", "4a", 0.071, 0.1472, 0.6445], ["B", "4a", 0.2364, 0.6275, 0.033], ["O", "4a", 0.0447, 0.7697, 0.7745], ["O", "4a", 0.0891, 0.5619, 0.944], ["O", "4a", 0.1277, 0.4804, 0.6026], ["O", "4a", 0.1682, 0.03, 0.7387], ["O", "4a", 0.2502, 0.2159, 0.5608]], "relaxed_in": "r²SCAN", "starting_structure": "a measured one from the Crystallography Open Database"}, "values": {"band_gap_by_G₀W₀_from_r²SCAN_in_eV": 8.83, "least_direct_gap_by_G₀W₀_from_r²SCAN_in_eV": 8.86, "excess_of_the_least_direct_gap_over_the_band_gap_by_G₀W₀_from_r²SCAN_in_eV": 0.03}, "notes_on_the_results": {"notes": ["VASP repeated G₀W₀ from r²SCAN on the ground state's structure, with its own PAW files, on 2 k-points. A band edge lies off that mesh, so the two codes are taken to differ there as they do on it. VASP also repeated the runs that extrapolate the basis, up to a cutoff of 165 eV in the screening, on a coarse mesh. The corrections for finer meshes and higher cutoffs are our DFT code's.", "Band gap by G₀W₀: 8.83 eV with VASP's runs in place of those of our DFT code, against 8.85 from our DFT code alone. The least direct gap is 8.86 eV, against 8.89.", "G₀W₀ was repeated only on a coarser k-mesh and with the smaller bases, with no estimate of the repeat's own error. The corrections for finer meshes and for the largest basis are our DFT code's in both results, and are unchecked."]}, "run_times": {"this_calculation": ["VASP, G₀W₀@r²SCAN quasiparticle energies with their ground state, 2 runs (36 atoms, 2 k-points): 14 min (1,296 bands, 105 eV screening cutoff) and 24 min (1,216 bands, 100 eV screening cutoff) on 16 vCPUs (AMD EPYC).", "VASP, G₀W₀@r²SCAN quasiparticle energies with their ground state (36 atoms, 2 k-points, 2,460 bands, 165 eV screening cutoff): 39 min on 60 vCPUs (AMD EPYC).", "Together these used 49 vCPU-hours."]}}